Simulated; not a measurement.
{"formula": "Ba6Te3Se2S", "space_group": "C2/m", "property": "orbital make-up of the electronic states", "method": {"name": "r²SCAN+rVV10, with Löwdin's projections of the states", "program": "our DFT code", "known_error": "In our tests on 61 crystals, our DFT code and VASP agreed within 0.05 eV on a centre and 1 point on a share nine times in ten, but another choice of orbitals often changes a share by 10 to 60% of itself, and typically moves a centre by 0.1 eV, or by 0.3 for an early metal's d and 0.7 for a metal's p."}, "notes": ["Our DFT code projects the states on free atoms' orbitals, made orthogonal by Löwdin's method, and our own script averages over energy, so counts and shares are approximate.", "A shell's centre is the mean energy of the middle 80% of its filled states, over all its element's atoms, and its marks are the means around their 10% and 90% points. Its count includes its share of the bonds, so a formally empty shell has one too.", "Energies are from the valence-band top, and states are counted down to −17 eV. A shell may have gaps between its marks, so its centre is a mean and needn't be a level. Weight in a distant band can pull a mark far out, and the centre too.", "The shares of the highest filled and the lowest empty state are means over any states that are degenerate with them. Those within 0.3 eV can differ, since a flatter band nearby can outweigh that state.", "The rest of the states lies in shells that aren't named, such as most elements' outer s, or in no orbital, as between the atoms. Most metals' empty p shells aren't projected on, so their neighbours' counts and shares take in part of that weight.", "The empty d shell of Ba is projected on for the shares, and not for the counts.", "The d shell of Ba is wide enough to take in part of the neighbours' states, so its weight in the filled states can be too high.", "These states are calculated without spin–orbit coupling, which would split Ba 5p, Se 4p and Te 5p.", "The remaining notes are on the crystal's structure and ground state.", "The gap in r²SCAN+rVV10 is typically 20 to 30% too narrow, by our tests.", "With spin–orbit coupling a gap in r²SCAN+rVV10 is usually too narrow, so it needn't be nearer the real one than the gap without."], "values": {"filled_shells": {"Ba 5p": {"electrons_per_atom": 6.0, "centre_eV": -12.39, "lower_mark_eV": -12.8, "upper_mark_eV": -11.7}, "Te 5s": {"electrons_per_atom": 1.8, "centre_eV": -9.15, "lower_mark_eV": -10.3, "upper_mark_eV": -9.1}, "Te 5p": {"electrons_per_atom": 5.4, "centre_eV": -0.84, "lower_mark_eV": -1.7, "upper_mark_eV": -0.4}, "Se 4p": {"electrons_per_atom": 5.5, "centre_eV": -1.28, "lower_mark_eV": -1.9, "upper_mark_eV": -0.7}, "S 3p": {"electrons_per_atom": 5.5, "centre_eV": -1.41, "lower_mark_eV": -1.9, "upper_mark_eV": -0.9}}, "shares_within_0.3_eV_of_the_valence_band_top_percent": {"Te 5p": 72, "Se 4p": 12, "Ba 5d": 10, "S 3p": 4, "the rest": 2}, "shares_within_0.3_eV_of_the_conduction_band_bottom_percent": {"Ba 5d": 95, "Te 5p": 1, "Se 4p": 1, "the rest": 3}, "shares_of_the_highest_filled_state_percent": {"Te 5p": 74, "Se 4p": 16, "S 3p": 5, "Ba 5d": 3, "the rest": 2}, "shares_of_the_lowest_empty_state_percent": {"Ba 5d": 98, "the rest": 2}}, "structure": {"cell": {"a": 20.895, "b": 4.782, "c": 9.597, "beta": 103.52}, "sites": [["Ba", "4i", 0.1607, 0, 0.5899], ["Ba", "4i", 0.1699, 0, 0.0751], ["Ba", "4i", 0.4974, 0, 0.2642], ["Te", "2a", 0, 0, 0], ["Te", "4i", 0.3324, 0, 0.6659], ["Se", "4i", 0.334, 0, 0.1678], ["S", "2c", 0, 0, 0.5]], "relaxed_in": "r²SCAN+rVV10", "starting_structure": "a calculated one from the Alexandria database"}, "ground_state": {"method": "r²SCAN+rVV10", "program": "our DFT code", "energy_above_hull_meV_per_atom": 21, "magnetic_order": "none"}, "notes_on_the_results": {"notes": ["The highest energy at which Ba 5p holds most of the states is −12.21 eV, and the next band begins 1.15 eV above that."]}, "run_times": {"this_property": ["Our DFT code, r²SCAN+rVV10 single point with density of states, 2 runs (12 atoms, 108 k-points, 864-point k-mesh for the density of states): 79 to 92 s each on 16 vCPUs (AMD EPYC).", "Of these, the runs added for the analysis of the shells (methods run: r²SCAN+rVV10) used 21 vCPU-minutes.", "Of these, the runs added for the analysis of the band edges (methods run: r²SCAN+rVV10) used 25 vCPU-minutes.", "A calculation may also rest on runs that weren't added for it."]}}